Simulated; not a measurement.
{"formula": "Y2RhAu3Al4", "space_group": "P-4m2", "property": "relaxed structure and formation energy", "method": {"name": "r²SCAN", "program": "our DFT code", "known_error": "On alloys and other crystals with few anions or none in our tests, it missed measured formation enthalpies by 0.05 eV per atom and volumes by 1.5% on average. Its competing phases and elements may have used any of our builds. Put on one zero, their energies agreed within 0.13 meV per atom in nine of ten, but about one magnetic run in fifty ended in another state."}, "notes": ["A learned potential took the relaxation's first steps, and DFT finished it. No distortion of lower symmetry was looked for, except any that an order of spins or orbitals brings, so the crystal may be unstable against one.", "The values with spin–orbit coupling rest on a further run, with no atom moved. All the others leave it out. In our tests on six compounds, our DFT code and VASP differed by 0.01 eV per atom on average in the coupling's effect on the formation energy.", "The hull is built from a list of measured and predicted phases of these elements, in the same method. Most of those were relaxed by a learned potential and then loosely by DFT, which in a few left the potential's cell as it was.", "In our tests the cohesive energies of 22 transition metals missed by 0.4 eV per atom on average, and a compound carries its elements' errors in proportion.", "The states at the Fermi level are averaged over about 0.1 eV.", "A label such as Au1 counts that element's sites, in the structure's order.", "The formation energy is relative to hcp Y (ferromagnetic in r²SCAN, unlike the real metal; the moments lower that metal by about 40 meV per Y atom), fcc Rh, fcc Au and fcc Al.", "Our list of phases has no other structure of this formula, so none was compared."], "structure": {"cell": {"a": 4.211, "c": 10.647}, "sites": [["Y", "2g", 0, 0.5, 0.2474], ["Rh", "1a", 0, 0, 0], ["Au", "1b", 0.5, 0.5, 0], ["Au", "2g", 0, 0.5, 0.6394], ["Al", "1c", 0.5, 0.5, 0.5], ["Al", "1d", 0, 0, 0.5], ["Al", "2g", 0, 0.5, 0.8727]], "relaxed_in": "r²SCAN", "before_relaxation": {"source": "a calculated one from the Alexandria database", "space_group": "P-4m2", "cell": {"a": 4.226, "c": 10.794}, "sites": [["Y", "2g", 0, 0.5, 0.2447], ["Rh", "1a", 0, 0, 0], ["Au", "1b", 0.5, 0.5, 0], ["Au", "2g", 0, 0.5, 0.6401], ["Al", "1c", 0.5, 0.5, 0.5], ["Al", "1d", 0, 0, 0.5], ["Al", "2g", 0, 0.5, 0.8726]]}}, "values": {"formation_energy_eV_per_atom": -0.827, "energy_above_hull_meV_per_atom": 65, "cohesive_energy_eV_per_atom": 4.66, "band_gap_eV": 0.0, "states_at_fermi_level_per_eV_per_atom": 0.53, "unenhanced_sommerfeld_coefficient_mJ_per_K2_per_mol_of_atoms": 1.25, "density_g_per_cm3": 8.61, "volume_Å3_per_atom": 18.88, "magnetic_order": "none", "formation_energy_with_spin_orbit_eV_per_atom": -0.86, "band_gap_with_spin_orbit_eV": 0.0, "states_at_fermi_level_with_spin_orbit_per_eV_per_atom": 0.53, "dimensions_of_bonding": 3, "is_polar": false, "nearest_neighbours_Å": {"Au–Al": 2.48, "Rh–Al": 2.5, "Y–Au": 3.21}, "neighbours": {"Y": "6 Au (4 at 3.21 and 2 at 3.37 Å), 8 Al (4 at 3.24 and 4 at 3.42 Å) and 2 Rh at 3.37 Å", "Rh": "4 Al at 2.50 Å, 4 Au at 2.98 Å and 4 Y at 3.37 Å [distorted cuboctahedron]", "Au1": "4 Al at 2.50 Å, 4 Rh at 2.98 Å and 4 Y at 3.37 Å [distorted cuboctahedron]", "Au2": "5 Al (1 at 2.48 and 4 at 2.58 Å) and 4 Y at 3.21 Å", "Al1 and Al2": "4 Au at 2.58 Å, 4 Al at 2.98 Å and 4 Y at 3.42 Å [distorted cuboctahedron]", "Al3": "3 Au (1 at 2.48 and 2 at 2.50 Å), 2 Rh at 2.50 Å and 4 Y at 3.24 Å"}, "lowest_mixture_of_other_formulas": [{"formula": "YAu2Al2", "space_group": "P4/nmm", "share_of_atoms": 0.5, "formation_energy_eV_per_atom": -0.786, "structure_is_by_analogy": true}, {"formula": "YAuAl", "space_group": "Pnma", "share_of_atoms": 0.3, "formation_energy_eV_per_atom": -0.885, "structure_is_from": "the Materials Project"}, {"formula": "RhAl", "space_group": "Pm-3m", "share_of_atoms": 0.2, "formation_energy_eV_per_atom": -1.167, "structure_is_from": "the Materials Project"}], "energy_above_that_mixture_meV_per_atom": 65}, "notes_on_the_results": {"notes": ["Weak moments appear on a coarse mesh of k-points, but not on the finest."]}, "run_times": {"relaxation_and_ground_state": ["The learned potential PET-MAD, first guess at the structure, which DFT may not use (10 atoms): 12 s on 4 vCPUs (AMD EPYC).", "Our DFT code, r²SCAN single point, 8 runs (10 atoms): from 10 s (196 k-points, light settings) to 24 s (256 k-points, spin-polarised, light settings) on 4 vCPUs (AMD EPYC), summing to 2.6 min.", "Our DFT code, r²SCAN single point, 13 runs (spin-polarised): from 15 s (20 atoms, 108 k-points, light settings) to 64 s (20 atoms, 288 k-points) on 16 vCPUs (AMD EPYC), summing to 6.5 min.", "Our DFT code, r²SCAN relaxation, 6 runs: from 18 s (10 atoms, 576 k-points, 4 steps) to 34 s (10 atoms, 486 k-points, spin-polarised, 4 steps) on 16 vCPUs (AMD EPYC), summing to 2.6 min.", "Our DFT code, r²SCAN single point with band energies (10 atoms, 256 k-points, bands at 126 k-points): 13 s on 16 vCPUs (AMD EPYC).", "Our DFT code, r²SCAN single point with density of states (10 atoms, 147 k-points, 1,176-point k-mesh for the density of states): 21 s on 4 vCPUs (AMD EPYC).", "Our DFT code, r²SCAN+SOC single point with density of states (10 atoms, 147 k-points, 1,176-point k-mesh for the density of states): 30 s on 16 vCPUs (AMD EPYC).", "Together these used 2.8 vCPU-hours."]}}